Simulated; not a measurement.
{"formula": "Fe2CoIr5", "space_group": "I4/mmm", "property": "relaxed structure and formation energy", "method": {"name": "r²SCAN", "program": "dft", "known_error": "On magnetic metals in our tests, it missed measured formation enthalpies by 0.08 eV per atom and volumes by 2% on average. Its competing phases and elements may have used any of our builds. Put on one zero, their energies agreed within 0.13 meV per atom in nine of ten, but about one magnetic run in fifty ended in another state."}, "notes": ["A learned potential took the relaxation's first steps, and DFT finished it. No distortion of lower symmetry was looked for, except any that an order of spins or orbitals brings, so the crystal may be unstable against one.", "The values with spin–orbit coupling rest on a further run, with no atom moved and the spins started along c. All the others leave it out.", "The hull is built from a list of measured and predicted phases of these elements, in the same method. Most of those were relaxed by a learned potential and then loosely by DFT, which in a few left the potential's cell as it was.", "In our tests the cohesive energies of 22 transition metals missed by 0.4 eV per atom on average, and a compound carries its elements' errors in proportion.", "The states at the Fermi level are averaged over about 0.1 eV.", "A label such as Ir1 counts that element's sites, in the structure's order.", "The formation energy is relative to ferromagnetic bcc Fe, ferromagnetic fcc Co (lower in r²SCAN than its usual form) and fcc Ir.", "Our list of phases has no other structure of this formula, so none was compared.", "r²SCAN puts the magnetic metals Cr, Fe and Co too low in energy beside many of their compounds, so one that has been made can seem unstable, most of all where that element is among its competing phases. In our tests, the formation energies of CoSb, Co₂P, Zr₂Co, HfCo₂, FeGe, FeSi and Cr₃Si lay about 0.1 to 0.2 eV per atom above measured ones, but those of Pt's alloys with Cr or Fe (CrPt₃, FePt, FePt₃ and Fe₃Pt) lay about as far below.", "r²SCAN can give a metal moments that are too large, or that the real one lacks, and can choose the wrong order."], "values": {"formation_energy_eV_per_atom": -0.067, "energy_above_hull_meV_per_atom": 51, "cohesive_energy_eV_per_atom": 6.28, "band_gap_eV": 0.0, "states_at_fermi_level_per_eV_per_atom": 0.92, "unenhanced_sommerfeld_coefficient_mJ_per_K2_per_mol_of_atoms": 2.18, "density_g_per_cm3": 17.49, "volume_Å3_per_atom": 13.43, "magnetic_order": "antiferromagnetic", "kind_of_order_is_decided_in_this_method": true, "net_moment_μB_per_formula_unit": 0.0, "formation_energy_with_spin_orbit_eV_per_atom": -0.076, "band_gap_with_spin_orbit_eV": 0.0, "states_at_fermi_level_with_spin_orbit_per_eV_per_atom": 0.88, "dimensions_of_bonding": 3, "is_polar": false, "nearest_neighbours_Å": {"Co–Ir": 2.66, "Fe–Ir": 2.66, "Ir–Ir": 2.66}, "neighbours": {"Fe": "10 Ir (8 at 2.66 and 2 at 2.69 Å) and 2 Co at 2.69 Å [cuboctahedron]", "Co": "8 Ir at 2.66 Å and 4 Fe at 2.69 Å [cuboctahedron]", "Ir1": "8 Ir at 2.66 Å and 4 Fe at 2.69 Å [cuboctahedron]", "Ir2": "2 Co at 2.66 Å, 4 Fe at 2.66 Å and 6 Ir (2 at 2.66 and 4 at 2.69 Å) [cuboctahedron]"}, "shortest_distances_of_other_pairs_Å": {"Fe–Fe": 3.71}, "lowest_mixture_of_other_formulas": [{"formula": "FeIr7", "space_group": "Fm-3m", "share_of_atoms": 0.667, "formation_energy_eV_per_atom": -0.071, "structure_is_from": "Alexandria"}, {"formula": "FeCo", "space_group": "Pm-3m", "share_of_atoms": 0.25, "formation_energy_eV_per_atom": -0.219, "structure_is_from": "the Materials Project"}, {"formula": "FeIr", "space_group": "Pm-3m", "share_of_atoms": 0.083, "formation_energy_eV_per_atom": -0.2, "structure_is_by_analogy": true}], "energy_above_that_mixture_meV_per_atom": 51}, "structure": {"cell": {"a": 5.385, "c": 7.411}, "sites": [["Fe", "4c", 0, 0.5, 0], ["Co", "2a", 0, 0, 0], ["Ir", "2b", 0, 0, 0.5], ["Ir", "8f", 0.25, 0.25, 0.25]], "relaxed_in": "r²SCAN", "before_relaxation": {"source": "a calculated one from the Alexandria database", "space_group": "I4/mmm", "cell": {"a": 5.368, "c": 7.52}, "sites": [["Fe", "4c", 0, 0.5, 0], ["Co", "2a", 0, 0, 0], ["Ir", "2b", 0, 0, 0.5], ["Ir", "8f", 0.25, 0.25, 0.25]]}}, "run_times": {"relaxation_and_ground_state": ["The learned potential PET-OMat, first guess at the structure, which DFT may not use (8 atoms): 8 s on 4 vCPUs (AMD EPYC).", "r²SCAN single point, 9 runs: from 10 s (8 atoms, 432 k-points, light settings) to 41 s (16 atoms, 216 k-points, spin-polarised, light settings) on 4 vCPUs (AMD EPYC), summing to 3.5 min.", "r²SCAN single point, 4 runs (16 atoms, spin-polarised): from 14 s to 25 s (both of those: 216 k-points, light settings) on 16 vCPUs (AMD EPYC), summing to 76 s.", "r²SCAN relaxation, 4 runs (spin-polarised): from 18 s (8 atoms, 9×9×9 k-mesh, 5 steps) to 25 s (16 atoms, 245 k-points, 5 steps) on 16 vCPUs (AMD EPYC), summing to 83 s.", "r²SCAN single point with band energies (16 atoms, 400 k-points, bands at 123 k-points, spin-polarised): 44 s on 16 vCPUs (AMD EPYC).", "r²SCAN single point with density of states (16 atoms, 108 k-points, 864-point k-mesh for the density of states, spin-polarised): 23 s on 16 vCPUs (AMD EPYC).", "r²SCAN+SOC single point with density of states (16 atoms, 108 k-points, 864-point k-mesh for the density of states): 71 s on 16 vCPUs (AMD EPYC).", "Together these used 94 vCPU-minutes."]}}